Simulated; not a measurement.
{"formula": "Y6NS5", "space_group": "C2/m", "property": "Bader charges", "method": {"name": "r²SCAN, with Bader's analysis of the density", "program": "our DFT code", "known_error": "In our tests on over 100 crystals, our DFT code's and VASP's mean charges of an element differed by 0.01 e in the median, and by about 0.3 e at most, in perchlorates, where our DFT code's match a calculation with all the electrons."}, "notes": ["Sites are numbered by element in the order of the structure's list, and are given only where an element's atoms differ by 0.05 e or more.", "A Bader charge is not an oxidation state: in a salt it's usually smaller, and in an alloy it also counts how the atoms share the space.", "Our own script averages the atoms' charges, and gives any maximum of the density on a bond between two like atoms of a non-metal or metalloid to those atoms.", "Electrons between the atoms, as in an electride, count as an atom's unless the density has a maximum there."], "values": {"mean_charges_e": {"Y": 1.74, "N": -2.13, "S": -1.66}, "charges_of_unlike_sites_e": {"S1": -1.61, "S2": -1.74, "S3": -1.61}, "mean_basin_volumes_Å3": {"Y": 15.0, "N": 18.2, "S": 26.5}}, "structure": {"cell": {"a": 6.651, "b": 11.506, "c": 6.678, "beta": 109.37}, "sites": [["Y", "4i", 0.2315, 0, 0.7714], ["Y", "8j", 0.2287, 0.1536, 0.2256], ["N", "2a", 0, 0, 0], ["S", "2d", 0, 0.5, 0.5], ["S", "4g", 0, 0.3337, 0], ["S", "4h", 0, 0.1717, 0.5]], "relaxed_in": "r²SCAN", "starting_structure": "a calculated one from the Alexandria database"}, "ground_state": {"method": "r²SCAN", "program": "our DFT code", "energy_above_hull_meV_per_atom": 30, "magnetic_order": "none"}, "run_times": {"this_property": ["Our DFT code, r²SCAN single point with Bader charges (12 atoms, 448 k-points): 15 s on 16 vCPUs (AMD EPYC)."]}}